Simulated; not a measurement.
{"formula": "Ra2YbRuO6", "space_group": "Fm-3m", "property": "magnetic ground state among collinear orders", "method": {"name": "r²SCAN", "program": "dft", "known_error": "On compounds of Ce, Yb and the actinides in our tests, it told rightly whether a magnet has a net moment or is an antiferromagnet in 29 of 41, and gave moments to 30 of 43 that have no magnetic order."}, "notes": ["The moments are spins alone, and a site's is that within a sphere whose radius is about 0.4 of its atom's shortest bond. That holds only a third to three quarters of a 4d or 5d ion's spin.", "Nearly all the compounds of Ra from which the hull is built are copies of like elements' compounds, so a missing competing phase is likelier than usual.", "r²SCAN binds trivalent Yb too weakly, by about 0.6 eV for each Yb atom beyond its usual error, and divalent YbCl₂ by 0.4, in our tests against measurement. It also puts Yb's filled 4f levels too high, which narrows the gap of a compound of divalent Yb or closes it.", "Beside the open 4f shell of trivalent Ce, Eu or Yb, the gap in r²SCAN usually opens at the 4f levels, and was 4 to 8 times too narrow in our tests on five oxides."], "caution": "Some of these results are doubtful; see the notes after them.", "values": {"magnetic_order": "antiferromagnetic", "kind_of_order_is_decided_in_this_method": false, "net_moment_μB_per_formula_unit": 0.0, "site_moments_μB": {"Yb": [0.9, -0.9], "Ru": [1.54, -1.54], "O": [0.11, -0.11]}, "list_of_orders": [{"order": "the ground state's order (spins opposed in 2/3 of the Ru–Ru pairs at 5.93 Å and 2/3 of the Ru–Yb pairs at 4.19 Å)", "energy_meV_per_magnetic_atom": -23}, {"order": "spins opposed in 2/3 of the Ru–Ru pairs at 5.93 Å and 1/3 of the Ru–Yb pairs at 4.19 Å", "energy_meV_per_magnetic_atom": -22}, {"order": "Ru opposed to Yb (spins opposed in none of the Ru–Ru pairs at 5.93 Å and all of the Ru–Yb pairs at 4.19 Å)", "energy_meV_per_magnetic_atom": 0}]}, "structure": {"cell": {"a": 8.385}, "sites": [["Ra", "8c", 0.25, 0.25, 0.25], ["Yb", "4a", 0, 0, 0], ["Ru", "4b", 0.5, 0.5, 0.5], ["O", "24e", 0.2647, 0, 0]], "relaxed_in": "r²SCAN", "starting_structure": "a guess, made by putting other elements into another crystal's structure, with its cell estimated from like compounds, by learned potentials and a fit to DFT's volumes"}, "ground_state": {"method": "r²SCAN", "program": "dft", "energy_above_hull_meV_per_atom": 0}, "notes_on_the_results": {"notes": ["By their coarse meshes of k-points, the list's energies can be several meV off.", "Two compounds that might be among its lowest competing phases, Ra₃YbRu₂O₉ (structure by analogy, space group P6_3/mmc, with 30 atoms in its primitive cell) and Ra₄YbRu₃O₁₂ (structure by analogy, space group R-3m, with 20 atoms in its primitive cell), went uncalculated, so the energy above the hull may be too low.", "The magnetic order is undecided, since the states that were compared may fill their orbitals differently. The values are for the one that ends lowest. Ru spins are opposed in 2/3 of the Ru–Ru pairs at 5.93 Å and in none at 8.39 Å. Yb spins are opposed in 2/3 of the Yb–Yb pairs at 5.93 Å and in none at 8.39 Å. The spins form alternating (110) layers, 3.0 Å apart.", "This is the lowest state found from 18 collinear starts. The list's distances and energies, per Yb or Ru atom, are from rougher runs with fewer k-points, on one structure close to the final one. With the two compared states relaxed and with the full k-points, this state lies 155 meV per Yb or Ru atom below parallel spins.", "Parallel spins weren't found with it split alike, so the difference between the two isn't a coupling of spins alone.", "Its bands and formation energy have no values with spin–orbit coupling, since the further runs for that didn't find the crystal's gap again, even without the coupling.", "The sizes of their spin moments in μB with the coupling, and in brackets without it, are: Yb 0.82 (0.91), Ru 1.53 (1.54).", "The ground state leaves out spin–orbit coupling, which is strong on Ru, and can change or remove the moments, and with them the order and any gap."]}}